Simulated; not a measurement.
{"material": "amorphous Zn₆₄In₂₂Zr₁₄ oxide", "nominal_atomic_percent": {"In": 9.78, "O": 55.56, "Zn": 28.44, "Zr": 6.22}, "how_its_cells_were_made": "The learned potential PET-MAD-S 1.6 cooled 6 melts of about 101 atoms (starting temperature 2800 to 3100 K) at 65 to 200 K/ps, with its pressure corrected to DFT's, to 45% of their starting temperature, and then to 300 K in a few ps. VASP, in r²SCAN+rVV10 without spin, then relaxed each glass's atoms and volume at 0 K. Springs kept the hot anions from pairing. So fast a quench leaves more disorder than a real glass has, and the composition may really crystallise or unmix.", "cell": "Number 4 of 6. One cell's values scatter about the glass's.", "atoms_in_the_cell": {"In": 10, "O": 58, "Zn": 29, "Zr": 7}, "structure": {"method": "A learned potential's quench, last relaxed in r²SCAN+rVV10 by our DFT code.", "cubic_cell_side_angstrom": 10.78, "positions_angstrom": {"In": [[5.59, 7.74, 6.93], [9.18, 1.19, 6.22], [7.96, 0.79, 0.98], [2.54, 7.78, 8.76], [7.59, 9.42, 3.38], [1.53, 10.73, 6.1], [1.19, 1.56, 0.54], [7.16, 1.4, 8.77], [10.67, 9.18, 0.99], [0.58, 3.68, 4.89]], "O": [[4.83, 3.54, 3.54], [10.41, 4.99, 3.57], [8.08, 10.74, 7.54], [7.58, 0.51, 4.71], [0.77, 5.55, 0.63], [6.84, 7.76, 8.61], [2.07, 9.72, 7.94], [9.01, 5.27, 9.09], [3.76, 9.12, 1.92], [0.9, 7.96, 2.45], [9.98, 8.6, 8.13], [6.62, 5.77, 10.75], [1.14, 10.72, 2.17], [5.08, 1.34, 8.79], [10.63, 2.38, 2.01], [9.27, 7.81, 0.19], [0.17, 0.98, 7.42], [0.94, 6.27, 8.61], [3.38, 5.79, 9.43], [2.83, 3.13, 8.8], [7.95, 2.43, 10.4], [3.17, 1.23, 6.55], [8.13, 2.7, 7.32], [5.83, 4.54, 7.99], [5.69, 8.81, 4.01], [4.4, 0.94, 3.77], [7.91, 8.39, 5.51], [9.08, 5.83, 6.21], [3.68, 6.76, 4.07], [6.51, 6.16, 2.89], [8.75, 7.41, 3.18], [10.69, 0.08, 10.47], [2.31, 3.41, 0.77], [1.65, 8.38, 10.62], [9.73, 2.38, 4.56], [1.47, 1.54, 4.55], [7.6, 2.51, 2.34], [8.68, 4.76, 1.29], [10.35, 10.31, 5.13], [6.37, 0.3, 2.27], [6.48, 8.23, 1.26], [3.77, 6.11, 1.45], [3.25, 0.77, 0.43], [3.57, 7.09, 7.04], [5.17, 9.76, 6.65], [9.18, 10.36, 2.27], [0.39, 4.01, 6.9], [3.5, 4.1, 6.1], [2.64, 9.43, 4.89], [4.28, 9.03, 9.45], [7.33, 10.38, 10.11], [0.27, 3.08, 9.78], [7.47, 4.12, 4.58], [2.22, 3.85, 3.6], [5.54, 2.3, 5.77], [6.0, 6.14, 5.71], [0.57, 7.39, 5.49], [5.04, 3.55, 0.54]], "Zn": [[2.17, 9.33, 3.05], [0.19, 6.07, 6.83], [1.16, 2.49, 8.0], [9.39, 3.85, 10.45], [6.92, 3.75, 0.85], [9.78, 8.6, 6.11], [8.89, 3.76, 3.1], [4.01, 10.55, 8.07], [4.47, 10.07, 4.84], [4.06, 2.29, 10.25], [4.49, 0.2, 1.91], [4.34, 2.58, 7.46], [0.82, 4.21, 2.08], [4.78, 5.43, 10.65], [9.23, 4.26, 7.44], [3.09, 9.65, 0.1], [6.98, 10.07, 6.12], [10.65, 6.93, 3.68], [8.27, 9.19, 8.81], [2.53, 7.52, 5.39], [2.02, 6.93, 1.21], [4.55, 5.17, 4.7], [6.03, 8.83, 10.26], [6.68, 3.79, 6.38], [0.28, 10.2, 8.72], [7.11, 5.75, 8.86], [4.0, 5.19, 7.64], [3.71, 4.07, 2.02], [10.04, 6.95, 9.4]], "Zr": [[10.58, 0.83, 3.41], [6.33, 1.98, 3.84], [7.91, 6.68, 1.31], [4.93, 7.46, 2.63], [1.66, 4.62, 9.87], [3.39, 2.46, 4.78], [7.75, 6.19, 4.72]]}}, "density": {"method": "The volume that VASP's r²SCAN+rVV10 gave after the learned potential's quench.", "known_error": "It was 4% from the measured density (root mean square) in 45 oxide glasses and dense films.", "g_per_cm3": 6.11}, "thermal_conductivity": {"method": "Calculated by the harmonic theory of Allen and Feldman, in r²SCAN+rVV10 without spin, by our plane-wave PAW DFT code. That relaxed the cell's atoms again at its volume, to 0.003 eV/Å, and found its force constants by perturbation theory, at 500 eV and Γ. They were interpolated to 4×4×4 wavevectors, with the long-ranged forces of the Born charges. A mode's diffusivity sums its couplings to the others by the heat flux, and we gave that sum's delta function a Gaussian's standard deviation of 0.95 meV, which is four spacings of the lower half of the modes. The modes have Bose–Einstein statistics, and the structure is frozen at every temperature. Anharmonicity, the long free paths of sound waves, any electrons' heat and a film's interfaces are left out.", "known_error": "It usually reads low, and it failed its check on films. For about 55 bulk oxide glasses at room temperature, it gave a median 0.8 of the measured value, and 0.65 to 1.1 for eight in ten. About a quarter of those were measured as diffusivities, which we multiplied by our own heat capacities. For 19 oxide and nitride films the median was 0.8 too, but that range was 0.5 to 1.6, and it predicted the changes between one laboratory's films no better than assuming none. In–Zn and In–Ga–Zn oxides read 0.45 to 0.75, and no oxide of Hf or Zr could be checked. Other temperatures are nearly unchecked, and the cold values can be much lower still, as Si₃N₄'s was at 100 K.", "at_300_k_w_per_m_k": 0.899, "along_x_y_and_z_at_300_k_w_per_m_k": [0.887, 0.885, 0.924], "by_temperature_w_per_m_k": {"100 K": 0.509, "150 K": 0.669, "200 K": 0.777, "250 K": 0.85, "300 K": 0.899, "400 K": 0.957, "500 K": 0.988, "600 K": 1.01}}, "dielectric_response": {"method": "Perturbation theory in r²SCAN+rVV10 by our DFT code, on a shifted 2×2×2 mesh, with the ions' part from the harmonic modes at Γ. One soft mode can dominate that part in a cell.", "known_error": "These weren't themselves checked against measurements. In 356 oxide cells both constants were a median 2% above those of a method in VASP, whose static constant erred by about 25% against measured oxides. That one was 1.6 to 1.8 times too high for five of nine films with much La or Zr, and only 0.4 to 0.6 of the four highest measured constants, those of Nb₂O₅, SrTa₂O₆, LaLuO₃ and a bismuth borate.", "electronic_dielectric_constant": 4.47, "static_dielectric_constant": 19.4, "mean_born_charges_e": {"In": 3.28, "O": -2.26, "Zn": 2.17, "Zr": 5.05}}, "notes_on_the_results": {"remarks": ["2 of the 6 melts showed Bragg peaks at first, and ended amorphous only when cooled again, faster."]}, "run_times": ["r²SCAN+rVV10 relaxation, perturbation theory with a field and Allen–Feldman sums in our DFT code (104 atoms): 636 s on 16 vCPUs (AMD EPYC)."]}